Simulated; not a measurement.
{"formula": "Tl4PuCl7", "space_group": "C2/m", "property": "effective masses", "method": {"name": "r²SCAN+rVV10 without spin–orbit coupling or phonons, as the bare bands' conductivity masses, averaged over each edge's carriers at 300 K", "program": "The DFT code and BoltzTraP2 26.3.1"}, "notes": ["The layers lie in the ab plane.", "A carrier's mass is the harmonic mean over directions.", "The distance to the next band is the least at one k-point, among the states within 0.1 eV of the edge.", "The moments are held in their order, which a real crystal may have lost at 300 K. Another order, even of nearly the same energy, can halve or double a heavy mass.", "Values are capped at 50 mₑ. A heavier mass is only rough, and the interpolation's noise can make it far too light.", "In reality an actinide's 5f bands are much changed by spin–orbit coupling and by correlation, which are left out, so the figures for any edge that is made of them are only a rough guide.", "The remaining notes are on the crystal's structure and ground state.", "A partly filled 5f shell has several states in r²SCAN, and a calculation can end in one that is up to 0.1 eV per atom above the lowest, with another gap and another ranking of the magnetic orders.", "r²SCAN puts the filled 5f levels of plutonium too high and the empty ones too low, so the real gap may be much wider than r²SCAN's, as it was by 1.5 to 2 eV in our tests of three dioxides.", "With spin–orbit coupling a gap in r²SCAN+rVV10 is usually too narrow, so it needn't be nearer the real one than the gap without.", "r²SCAN+rVV10 can choose the wrong magnetic order, or give one to a crystal that really has none."], "caution": "Some of these results are doubtful; see the notes after them.", "values": {"electron_mass_mₑ": 18, "electron_masses_by_direction_mₑ": {"along b": 6.1, "along c": "over 50", "normal to the bc plane": "over 50"}, "electron_mass_within_layers_mₑ": 12, "electron_density_of_states_mass_mₑ": 13, "effective_density_of_conduction_states_at_300_K_per_cm3": 1.1e+21, "distance_to_the_next_conduction_band_of_its_spin_eV": 0.12, "hole_mass_mₑ": "over 50", "hole_masses_by_direction_mₑ": {"along c": "over 50", "along b": "over 50", "normal to the bc plane": "over 50"}, "hole_mass_within_layers_mₑ": "over 50", "hole_density_of_states_mass_mₑ": 21, "effective_density_of_valence_states_at_300_K_per_cm3": 2.3e+21, "distance_to_the_next_valence_band_of_its_spin_eV": 0.19}, "structure": {"cell": {"a": 19.511, "b": 5.42, "c": 7.121, "beta": 103.71}, "sites": [["Tl", "4i", 0.2941, 0, 0.7877], ["Tl", "4i", 0.4156, 0, 0.3708], ["Pu", "2a", 0, 0, 0], ["Cl", "2b", 0, 0.5, 0], ["Cl", "4i", 0.0775, 0, 0.3638], ["Cl", "4i", 0.1243, 0, 0.891], ["Cl", "4i", 0.271, 0, 0.3462]], "relaxed_in": "r²SCAN+rVV10", "starting_structure": "a calculated one from the Alexandria database"}, "ground_state": {"method": "r²SCAN+rVV10", "program": "dft", "energy_above_hull_meV_per_atom": 82, "magnetic_order": "antiferromagnetic"}, "notes_on_the_results": {"notes": ["Electrons: 6.13 mₑ along b, 440 along c and 4800 normal to the bc plane, with a harmonic mean of 18.1. Within the layers the mass runs from 6.13 mₑ along b to 2900 along a, with a harmonic mean of 12.2, or 10.9 with the heavier counted as 50. Their density-of-states mass, with all bands and valleys, is 12.6 mₑ. At the edge's own wavevector, the next band of its spin lies 0.25 eV higher. Among the states within 0.1 eV of the edge, that vertical distance falls to about 0.12 eV.", "Holes: 920 mₑ along c, 5000 along b and 63000 normal to the bc plane, with a harmonic mean of 2300. Within the layers the mass runs from 5000 mₑ along b to 13000 along a, with a harmonic mean of 7200. Their density-of-states mass, with all bands and valleys, is 20.5 mₑ. At the edge's own wavevector, the next band of its spin lies 0.20 eV lower. Among the states within 0.1 eV of the edge, that vertical distance falls to about 0.19 eV.", "The gap of these bands, 1.05 eV, is well under HSE06's, 3.64, so their edges may be other states than the real ones, or have other shapes.", "The magnetic cell is twice as large as the crystal's primitive cell. That folds the bands, so the next band can be the same one, brought from another wavevector.", "The remaining notes are on the crystal's structure and ground state.", "The ground state's moments on plutonium are the spins alone, without the orbital moments that spin–orbit coupling brings. The real moments on plutonium, and their order, may be quite different, or they may vanish."], "on_the_method": {"known_error": "We have no test on magnets or on bands as narrow as its electrons' and holes', whose masses depend strongly on the functional, and whose real carriers often hop as small polarons."}}, "run_times": {"this_property": ["r²SCAN+rVV10 single point with band energies, 4 runs (24 atoms, 60 k-points, spin-polarised): from 7.0 min (bands at 38 k-points) to 13 min (bands at 320 k-points) on 16 vCPUs (Intel Xeon), summing to 40 min.", "BoltzTraP2, band interpolation and Boltzmann transport (24 atoms, 10 bands, 236 irreducible k-points): 2 s on 4 vCPUs (AMD EPYC).", "Together these used 11 vCPU-hours."]}}